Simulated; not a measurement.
{"formula": "Pb2MnWO6", "space_group": "Fm-3m", "property": "magnetic ordering temperature, exchange couplings and magnons", "method": {"name": "r²SCAN+U (U = 1.7 eV on Mn and 3 eV on W) fit to collinear orders' energies, with a classical Monte Carlo", "program": "The DFT code and UppASD 6.0.2", "known_error": "On oxides and fluorides with a U it was mostly too low, and came within a quarter of the measured ordering temperature for 7 of 9 in our first test but only 1 of 11 in a second, where it gave 0.1 to 2 times the measured one, and it was far too high for a ferromagnetic iodide."}, "notes": ["The couplings are from the energies of collinear orders, with the relaxed crystal held. 10 runs were made, in cells of up to 40 atoms. The k-meshes have 16 to 36 points.", "The Curie–Weiss temperature is much rougher than an ordering temperature, and can have the wrong sign where couplings compete.", "A coupling's neighbours are the number of such pairs that an atom of its first site has, on average.", "With the same couplings, quantum spins S would have mean-field and Curie–Weiss temperatures (S + 1)/S times as large as these classical ones.", "With a U the couplings and magnons may still be too strong. Classical spins order too low, which can hide that in the temperature.", "The values leave out spin–orbit coupling.", "The remaining notes are on the crystal's structure and ground state.", "A real form can lie above another if it is made at high pressure or temperature. DFT can also misrank two forms, as r²SCAN puts rutile above anatase, and hcp Co above bcc.", "In our tests on oxides, the gap in r²SCAN with a U missed measured ones by 0.5 eV on average, and was about as often too wide as too narrow.", "With spin–orbit coupling a gap in r²SCAN+U is usually too narrow, so it needn't be nearer the real one than the gap without.", "r²SCAN+U can choose the wrong magnetic order, or give one to a crystal that really has none."], "caution": "Some of these results are doubtful; see the notes after them.", "values": {"neel_temperature_K": 13, "mean_field_temperature_K": 21, "curie_weiss_temperature_K": -63, "model_keeps_the_order": true, "magnon_bandwidth_meV": 4.3, "mean_spins_with_what_they_induce_μB": {"Mn": 5.0}, "chief_couplings": [{"pair": "Mn–Mn", "distance_Å": 5.73, "neighbours": 12, "spins": "half opposed", "J_meV": -0.91}, {"pair": "Mn–Mn", "distance_Å": 8.1, "neighbours": 6, "spins": "opposed", "J_meV": -0.89}]}, "structure": {"cell": {"a": 8.101}, "sites": [["Pb", "8c", 0.25, 0.25, 0.25], ["Mn", "4a", 0, 0, 0], ["W", "4b", 0.5, 0.5, 0.5], ["O", "24e", 0.2633, 0, 0]], "relaxed_in": "r²SCAN+U (U = 1.7 eV on Mn and 3 eV on W)", "starting_structure": "a calculated one from the Materials Project"}, "ground_state": {"method": "r²SCAN+U", "program": "dft", "energy_above_hull_meV_per_atom": 44, "magnetic_order": "antiferromagnetic"}, "notes_on_the_results": {"notes": ["They are fitted to E = −Σ J e·e over pairs of unit vectors, so a positive J favours parallel spins. There are 2 couplings, out to 8.1 Å, which take in those of longer bonds. The fit misses the energies by 0.11 meV per spin, where those energies span 11 meV per spin.", "All of one atom's couplings add up to: Mn +5.35 meV. In such a sum each counts as positive where it favours this order. In the model, parallel spins lie 11 meV per spin above this order, with the structure held.", "In the model this order is stable against every small turn, so no spiral, canting or other order lies lower.", "The order's stiffness depends on distant couplings, which stand in for all longer ones, so the Monte Carlo's figure is rough. Couplings that oppose this order cancel 51% of those that favour it. The Monte Carlo's figure is sensitive to errors in that share.", "The magnons are from linear spin-wave theory without anisotropy, and long waves travel at 3.1 km/s in the fastest direction and 1.5 in the slowest. But the long waves depend too much on distant couplings for that to be given as a value.", "The remaining notes are on the crystal's structure and ground state.", "The crystal lies 44 meV per atom above another structure of this formula, one from the Materials Project in space group Pnma."]}, "run_times": {"this_property": ["r²SCAN+U single point, 8 runs (spin-polarised): from 14 s (20 atoms, 32 k-points) to 56 s (40 atoms, 16 k-points) on 4 vCPUs (AMD EPYC), summing to 3.5 min.", "r²SCAN+U single point, 2 runs (40 atoms, 16 k-points, spin-polarised): 11 to 17 s each on 16 vCPUs (AMD EPYC).", "UppASD, classical Heisenberg Monte Carlo temperature scan with the model's ground state and spin waves (2 spins and 18 couplings per cell, supercells of some thousands of spins): 14 s on 16 vCPUs (Intel Xeon).", "Together these used 25 vCPU-minutes."]}}